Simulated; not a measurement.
{"formula": "La3AuGeSe7", "space_group": "P6_3", "property": "band gap under pressure", "method": {"name": "r²SCAN+rVV10, from cells of slightly less and more volume with the shape and atoms relaxed, at 0 K", "program": "dft", "known_error": "In our tests of r²SCAN on nine mostly stiff crystals without moments, the gap's dE/d ln V was on average 1.0 eV from the measured one and its dE/dP 7 meV per GPa, though a soft crystal's error per GPa can be many times that."}, "notes": ["The slopes leave out spin–orbit coupling, which can change them.", "The remaining notes are on the crystal's structure and ground state.", "The gap in r²SCAN+rVV10 is typically 20 to 30% too narrow, by our tests."], "values": {"gap_slope_with_pressure_meV_per_GPa": -20.9, "gap_slope_with_log_volume_eV": 1.24, "least_direct_gap_slope_with_log_volume_eV": 1.3, "hydrostatic_bulk_modulus_GPa": 59.5}, "structure": {"cell": {"a": 10.788, "c": 6.163}, "sites": [["La", "6c", 0.1288, 0.3564, 0], ["Au", "2a", 0, 0, 0.0261], ["Ge", "2b", "1/3", "2/3", 0.4133], ["Se", "2b", "1/3", "2/3", 0.7911], ["Se", "6c", 0.0967, 0.2679, 0.5142], ["Se", "6c", 0.1025, 0.5812, 0.2606]], "relaxed_in": "r²SCAN+rVV10", "starting_structure": "a guess, made by putting other elements into another crystal's structure, and relaxing or resizing it with learned potentials"}, "ground_state": {"method": "r²SCAN+rVV10", "program": "dft", "energy_above_hull_meV_per_atom": 0, "band_gap_eV": 1.59, "band_gap_with_spin_orbit_eV": 1.51, "magnetic_order": "none"}, "notes_on_the_results": {"notes": ["With 2% less and more volume (steps of 0.02 in ln V), and the shape and atoms relaxed, the pressure changes by +1.24 and −1.14 GPa, which is a bulk modulus of 59.5 GPa. Each 1% of volume changes a by 0.34% and c by 0.32%.", "The r²SCAN+rVV10 gap changes by −25 meV when squeezed and by +25 meV when stretched, so dE/d ln V is 1.24 eV and dE/dP is −20.9 meV per GPa.", "The least direct gap changes by −26 meV when squeezed and by +26 meV when stretched, so its dE/d ln V is 1.30 eV and its dE/dP is −21.9 meV per GPa."]}, "run_times": {"this_property": ["r²SCAN+rVV10 relaxation in a fixed cell, 7 runs (24 atoms, 96 k-points): from 43 s (3 steps) to 67 s (5 steps) on 16 vCPUs (AMD EPYC), summing to 6.3 min.", "r²SCAN+rVV10 single point with band energies, 3 runs (24 atoms, 36 k-points, bands at 34 k-points): 36 to 45 s each on 16 vCPUs (AMD EPYC), summing to 2.0 min.", "Together these used 2.2 vCPU-hours."]}}